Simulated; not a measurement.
{"formula": "Ag2SnTeO6", "space_group": "C2/m", "property": "refractive index and optical absorption", "method": {"name": "r²SCAN by independent particles, moved to HSE06's gap, without excitons, local fields, phonons or spin–orbit coupling", "program": "dft", "known_error": "In our tests on 54 crystals with direct gaps over 1.2 eV, it missed the refractive index measured below the gap by 3% on average, while Abbe numbers were about a quarter too high, and absorption near the edge was often only half the measured."}, "notes": ["The onsets share the error of HSE06's gap. In our tests on 80 compounds of Cu or Ag, HSE06 missed the measured gap by 0.35 eV on average, and was usually too narrow.", "The remaining notes are on the crystal's structure and ground state.", "The ground state's two gaps alone don't show whether spin–orbit coupling has inverted the bands.", "r²SCAN puts Cu's and Ag's filled d levels too high, so such a compound's gap is typically 0.8 to 1.5 eV too narrow, and can close."], "caution": "Some of these results are doubtful; see the notes after them.", "structure": {"cell": {"a": 9.539, "b": 5.59, "c": 5.535, "beta": 125.55}, "sites": [["Ag", "4i", 0.2501, 0, 0.7571], ["Sn", "2a", 0, 0, 0], ["Te", "2d", 0, 0.5, 0.5], ["O", "4i", 0.2589, 0, 0.3538], ["O", "8j", 0.0507, 0.2573, 0.7903]], "relaxed_in": "r²SCAN", "starting_structure": "a calculated one from the Alexandria database"}, "values": {"refractive_index_at_long_wavelengths": 2.28, "electronic_permittivity": 5.18, "refractive_index_at_589_nm": 2.58, "refractive_index_at_589_nm_by_polarisation": {"along b": 2.43, "at 14° from c": 2.59, "at 22° from a": 2.71}, "birefringence_at_long_wavelengths": 0.121, "birefringence_at_589_nm": 0.274, "abbe_number": null, "onset_of_direct_absorption_at_1_per_μm_eV": 1.8, "onset_above_band_gap_eV": 0.86, "onset_of_direct_absorption_at_10_per_μm_eV": 2.54, "direct_absorption_at_589_nm_per_μm": 4.5, "efficiency_of_an_ideal_solar_cell_0.5_μm_thick_by_direct_absorption_percent": 13.1}, "ground_state": {"method": "r²SCAN", "program": "dft", "energy_above_hull_meV_per_atom": 71, "magnetic_order": "none"}, "notes_on_the_results": {"notes": ["Every transition is moved up by 0.86 eV, which makes the least direct gap 1.05 eV, as in HSE06. The band gap in HSE06 is 0.95 eV, and without phonons nothing is absorbed between the two.", "The transition across r²SCAN's least direct gap, at Γ, is forbidden or nearly so: its Kane energy 2|p|²/m is under 0.01 eV. The first transition at that point whose mean Kane energy is 1 eV or more lies 2.37 eV higher.", "Direct absorption that is under 1 per μm, but can still matter in a thick piece, begins at the least direct gap of 1.05 eV.", "Some polarisation reaches 1 per μm at 1.78 eV, and at 2.07 eV all of them do, a spread of 0.29 eV. The first polarisation lies at 3° from c and the last perpendicular to the bc plane, 89° apart.", "Up to 8 eV, the mean ε₂, smoothed by 0.1 eV, has a peak of 2.4 at 3.1 eV.", "Light of 589 nm lies above the direct gap, so the index there is the real part of a complex one, which we haven't tested and which can change fast with the wavelength. The mean index doesn't rise from 656 nm to 486, where it is 2.53 and 2.50, so it has no Abbe number.", "Sunlight (AM1.5G) offers 51.0 mA/cm² above the band gap of 0.95 eV, of which a film 500 nm thick on a mirror, with no reflection at its front, absorbs 22.3 by direct transitions. With only the radiative loss of a perfect absorber with that gap, a film's efficiency would be 13.1%. That is as uncertain as the absorption near the edge.", "The shift exceeds the gap that it corrects, so the strength of the absorption near the edge is uncertain. If p, d or f levels of Te form a band edge, spin–orbit coupling mixes them, which can brighten a weak or forbidden transition, though not one that parity forbids, and can shrink the spread between polarisations."]}, "run_times": {"this_property": ["HSE06 single point with band energies (10 atoms, 5×5×5 k-mesh, bands at 6 k-points): 20 s on 16 vCPUs (AMD EPYC).", "HSE06 single point (10 atoms, 5×5×5 k-mesh): 14 s on 16 vCPUs (AMD EPYC).", "r²SCAN single point with independent-particle optics (10 atoms, 8×8×8 k-mesh, 80 bands, k·p interpolation between the k-points): 25 s on 16 vCPUs (AMD EPYC).", "r²SCAN single point with independent-particle optics (10 atoms, 8×8×8 k-mesh, 1 k-point for the optics, 12 empty bands): 12 s on 16 vCPUs (AMD EPYC).", "Together these used 19 vCPU-minutes."]}}